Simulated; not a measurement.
{"formula": "PbC12N4H10Cl2", "space_group": "P-1", "property": "electronic permittivity and Born charges", "method": {"name": "HSE06 perturbation theory, with the ions held, on the structure from r²SCAN+rVV10", "program": "dft", "known_error": "In our tests of HSE06 on 19 crystals without moments, the electronic permittivity was typically 2% from the measured one, and at worst 35% too low, but no tested crystal was molecular or hydrogen-bonded."}, "notes": ["The indices and the reflectance, at normal incidence, hold well below the gap and above the vibrations, and the polarisability is by Clausius and Mossotti's relation. A single permittivity is a mean over directions, and the single index and the reflectance follow from the mean electronic permittivity. The principal indices are listed lowest first, and the birefringence is their spread.", "Tensors have x along a and y in the plane of a and b, and a Born tensor is that of the atom at its site's listed position, with a row for each direction of the field. An element's sites are numbered in the structure's order.", "The structure's stability wasn't tested in HSE06.", "The values leave out spin–orbit coupling.", "The remaining notes are on the crystal's structure and ground state.", "Without spin–orbit coupling, the gap in r²SCAN+rVV10 of a halide of Tl or Pb is typically about 10% too narrow."], "values": {"electronic_permittivity": 3.27, "refractive_index": 1.81, "principal_refractive_indices": [1.563, 1.75, 2.075], "birefringence": 0.511, "reflectance_below_the_gap": 0.083, "electronic_polarisability_Å3_per_formula_unit": 37.2, "electronic_permittivity_tensor": [[2.94, -0.19, 0.61], [-0.19, 3.51, -0.63], [0.61, -0.63, 3.36]], "born_charges_e": [{"site": "Pb", "mean": 3.36, "tensor": [[3.7, -0.22, 0.36], [-0.01, 3.36, -0.93], [0.03, -0.68, 3.0]]}, {"site": "C1", "mean": -0.37, "tensor": [[-0.2, 0.3, -0.26], [0.08, -0.36, 0.2], [-0.12, 0.57, -0.54]]}, {"site": "C2", "mean": 0.26, "tensor": [[0.11, -0.28, 0.24], [0.15, 0.44, 0.02], [0.06, -0.58, 0.24]]}, {"site": "C3", "mean": 0.31, "tensor": [[0.16, -0.11, 0.22], [-0.16, 0.37, -0.2], [0.25, -0.29, 0.4]]}, {"site": "C4", "mean": 0.52, "tensor": [[0.38, 0.1, 0.26], [0.01, 0.63, -0.19], [0.31, 0.08, 0.54]]}, {"site": "C5", "mean": 0.21, "tensor": [[0.09, 0.13, 0.06], [-0.14, 0.34, -0.37], [0.19, 0.11, 0.2]]}, {"site": "C6", "mean": -0.31, "tensor": [[-0.12, -0.08, 0.02], [0.16, -0.66, 0.29], [-0.03, 0.09, -0.13]]}, {"site": "N1", "mean": -0.88, "tensor": [[-0.29, 0.24, -0.16], [-0.05, -1.4, 0.92], [-0.03, 0.88, -0.94]]}, {"site": "N2", "mean": -0.53, "tensor": [[-0.55, -0.03, -0.14], [0.14, -0.44, 0.16], [-0.32, -0.04, -0.61]]}, {"site": "H1", "mean": 0.09, "tensor": [[0.17, -0.06, -0.08], [-0.05, -0.04, 0.08], [-0.04, 0.02, 0.14]]}, {"site": "H2", "mean": 0.18, "tensor": [[0.19, 0.08, -0.01], [0.06, 0.23, 0], [-0.03, 0.08, 0.13]]}, {"site": "H3", "mean": 0.11, "tensor": [[0.09, -0.03, -0.05], [-0.05, 0.16, -0.08], [-0.08, 0.01, 0.08]]}, {"site": "H4", "mean": 0.11, "tensor": [[0.11, -0.03, -0.05], [-0.04, 0.09, -0.01], [-0.05, -0.1, 0.14]]}, {"site": "H5", "mean": 0.1, "tensor": [[0.11, -0.02, -0.08], [-0.04, 0.13, 0.03], [-0.09, 0.02, 0.05]]}, {"site": "Cl", "mean": -1.5, "tensor": [[-2.12, -0.11, -0.14], [-0.06, -1.18, -0.38], [-0.04, -0.5, -1.2]]}]}, "structure": {"cell": {"a": 4.014, "b": 8.847, "c": 10.913, "alpha": 110.56, "beta": 94.69, "gamma": 90.06}, "sites": [["Pb", "1a", 0, 0, 0], ["C", "2i", 0.0352, 0.4098, 0.803], ["C", "2i", 0.0889, 0.3062, 0.8722], ["C", "2i", 0.1731, 0.6421, 0.3138], ["C", "2i", 0.243, 0.5303, 0.383], ["C", "2i", 0.2426, 0.8948, 0.2823], ["C", "2i", 0.312, 0.7992, 0.3574], ["N", "2i", 0.0476, 0.8429, 0.1688], ["N", "2i", 0.4836, 0.5612, 0.4743], ["H", "2i", 0.0927, 0.4183, 0.3524], ["H", "2i", 0.1519, 0.5298, 0.8387], ["H", "2i", 0.2478, 0.3424, 0.964], ["H", "2i", 0.3485, 0.0167, 0.3112], ["H", "2i", 0.475, 0.8431, 0.4476], ["Cl", "2i", 0.4677, 0.7859, 0.8453]], "relaxed_in": "r²SCAN+rVV10", "starting_structure": "a measured one from the Crystallography Open Database"}, "ground_state": {"method": "r²SCAN+rVV10", "program": "dft", "energy_above_hull_meV_per_atom": 258, "magnetic_order": "none"}, "notes_on_the_results": {"notes": ["Light that passes straight through the layers has indices of 1.640 and 2.066, which differ by 0.426."]}, "run_times": {"this_property": ["HSE06 single point (29 atoms, 16 k-points): 21 s on 16 vCPUs (Intel Xeon).", "HSE06 DFPT permittivity and Born charges with their ground state (29 atoms, 16 k-points, further k-points of its own for the field's response): 48 s on 32 vCPUs (AMD EPYC).", "Together these used 31 vCPU-minutes."]}}